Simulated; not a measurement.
{"formula": "YHf2ZrN4", "space_group": "Imma", "property": "electric field gradients and quadrupole couplings", "method": {"name": "r²SCAN", "program": "dft", "known_error": "In our tests on 74 crystals, 83 quadrupole couplings of various elements lay typically 10% from the measured ones, and within 25% four times in five, though small ones can be far off."}, "notes": ["The gradients are for atoms at rest. Vzz is the tensor's principal value of largest size. A coupling is the size of eQVzz/h, for the isotope's tabulated quadrupole moment Q (Stone, IAEA, INDC(NDS)-0833, 2021). A site's number counts its element's sites in the structure's order.", "Spin–orbit coupling is left out, which can move the gradients at and beside Hf. In our tests it moved some heavy elements' by next to nothing, and Bi's in Bi₂Se₃ by over half."], "structure": {"cell": {"a": 6.525, "b": 6.55, "c": 9.237}, "sites": [["Y", "4c", 0.25, 0.25, 0.25], ["Hf", "4a", 0, 0, 0], ["Hf", "4d", 0.25, 0.25, 0.75], ["Zr", "4b", 0, 0, 0.5], ["N", "8h", 0, 0.0158, 0.7538], ["N", "8i", 0.2423, 0.25, 0.9924]], "relaxed_in": "r²SCAN", "starting_structure": "a calculated one from the Alexandria database"}, "values": {"sites": {"Y": {"Vzz_1e21_V_per_m2": 2.01, "asymmetry": 0.23}, "Hf1": {"Vzz_1e21_V_per_m2": -3.53, "asymmetry": 0.05, "isotope": "177Hf", "quadrupole_coupling_size_MHz": 288, "highest_NQR_line_MHz": 61.6}, "Hf2": {"Vzz_1e21_V_per_m2": -3.57, "asymmetry": 0.26, "isotope": "177Hf", "quadrupole_coupling_size_MHz": 291, "highest_NQR_line_MHz": 61.9}, "Zr": {"Vzz_1e21_V_per_m2": 0.93, "asymmetry": 0.56, "isotope": "91Zr", "quadrupole_coupling_size_MHz": 3.94, "highest_NQR_line_MHz": 1.12}, "N1": {"Vzz_1e21_V_per_m2": 0.8, "asymmetry": 0.47, "Vzz_axis": "along its bonds to Hf and Zr", "isotope": "14N", "quadrupole_coupling_size_MHz": 0.393, "highest_NQR_line_MHz": 0.341}, "N2": {"Vzz_1e21_V_per_m2": -0.82, "asymmetry": 0.18, "Vzz_axis": "along its bonds to Hf and Y", "isotope": "14N", "quadrupole_coupling_size_MHz": 0.405, "highest_NQR_line_MHz": 0.322}}}, "ground_state": {"method": "r²SCAN", "program": "dft", "energy_above_hull_meV_per_atom": 41, "magnetic_order": "none"}, "notes_on_the_results": {"notes": ["By Löwdin's projections, N1's p orbital along the axis of Vzz holds 1.41 electrons, and the two across it 1.43 each on average; N2's p orbital along the axis of Vzz holds 1.43 electrons, and the two across it 1.41 each on average. These counts move charge from anions to cations, so they compare only between sites with like neighbours, and to about 0.03 electron. In our tests an imbalance of under 0.2 electron followed the gradient poorly.", "At Y, Hf1, Hf2 and Zr, a coarser mesh of k-points may change the gradient by up to a quarter, or by 0.04 × 10²¹ V/m² where it is small."]}, "run_times": {"this_property": ["r²SCAN single point with electric field gradients, 2 runs (16 atoms): 10 s (8×8×8 k-mesh) and 18 s (10×10×10 k-mesh) on 16 vCPUs (AMD EPYC).", "r²SCAN single point (16 atoms, 8×8×8 k-mesh): 17 s on 16 vCPUs (AMD EPYC).", "Together these used 12 vCPU-minutes."]}}